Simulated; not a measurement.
{"formula": "K5Y2Si4O13F", "space_group": "P2_1/m", "property": "Bader charges", "method": {"name": "r²SCAN, with Bader's analysis of the density", "program": "our DFT code", "known_error": "In our tests on over 100 crystals, our DFT code's and VASP's mean charges of an element differed by 0.01 e in the median, and by about 0.3 e at most, in perchlorates, where our DFT code's match a calculation with all the electrons."}, "notes": ["Sites are numbered by element in the order of the structure's list, and are given only where an element's atoms differ by 0.05 e or more.", "A Bader charge is not an oxidation state: in a salt it's usually smaller, and in an alloy it also counts how the atoms share the space.", "Our own script averages the atoms' charges, and gives any maximum of the density on a bond between two like atoms of a non-metal or metalloid to those atoms.", "The remaining notes are on the crystal's structure and ground state.", "The gap in r²SCAN is typically 20 to 30% too narrow, by our tests."], "structure": {"cell": {"a": 7.145, "b": 5.779, "c": 17.972, "beta": 92.45}, "sites": [["K", "2e", 0.0246, 0.25, 0.2502], ["K", "2e", 0.2932, 0.25, 0.6838], ["K", "2e", 0.2984, 0.25, 0.4949], ["K", "2e", 0.6284, 0.25, 0.8049], ["K", "2e", 0.7687, 0.25, 0.0107], ["Y", "2e", 0.0944, 0.25, 0.8691], ["Y", "2e", 0.8303, 0.25, 0.6099], ["Si", "2e", 0.2129, 0.25, 0.0766], ["Si", "2e", 0.4615, 0.25, 0.3261], ["Si", "2e", 0.5836, 0.25, 0.168], ["Si", "2e", 0.8362, 0.25, 0.4166], ["O", "2e", 0.1806, 0.25, 0.9865], ["O", "2e", 0.431, 0.25, 0.2343], ["O", "2e", 0.446, 0.25, 0.0917], ["O", "2e", 0.6891, 0.25, 0.3413], ["O", "2e", 0.7195, 0.25, 0.4921], ["O", "4f", 0.0441, 0.5161, 0.5929], ["O", "4f", 0.1268, 0.0179, 0.1126], ["O", "4f", 0.2931, 0.5173, 0.8283], ["O", "4f", 0.3739, 0.0146, 0.3558], ["F", "2e", 0.9592, 0.25, 0.742]], "relaxed_in": "r²SCAN", "starting_structure": "a calculated one from the Materials Project"}, "values": {"mean_charges_e": {"K": 0.86, "Y": 2.31, "Si": 3.31, "O": -1.64, "F": -0.86}, "charges_of_unlike_sites_e": {"O1": -1.61, "O2": -1.7, "O3": -1.7, "O4": -1.71, "O5": -1.61, "O6": -1.62, "O7": -1.62, "O8": -1.62, "O9": -1.63}, "mean_basin_volumes_Å3": {"K": 18.9, "Y": 12.6, "Si": 2.8, "O": 17.1, "F": 15.3}}, "ground_state": {"method": "r²SCAN", "program": "our DFT code", "energy_above_hull_meV_per_atom": 0, "magnetic_order": "none"}, "run_times": {"this_property": ["Our DFT code, r²SCAN single point with Bader charges (50 atoms, 60 k-points): 37 s on 16 vCPUs (AMD EPYC)."]}}